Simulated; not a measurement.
{"formula": "Tl2PbCeS4", "space_group": "P2/m", "property": "band gap", "method": {"name": "HSE06, without phonons or spin–orbit coupling, but for the values that name the coupling", "program": "dft", "known_error": "In our three tests on gaps that end in an empty f level, HSE06 without spin–orbit coupling lay 0 to 1.1 eV above the measured optical gap."}, "notes": ["The change that spin–orbit coupling makes to the gap is from HSE06 made self-consistent with it.", "Coordinates of k are in the reciprocal axes of the conventional cell.", "The remaining notes are on the crystal's structure and ground state.", "r²SCAN leaves the 4f electron of trivalent Ce at the Fermi level, which can make an insulator a metal. A partly filled 4f shell has several states in r²SCAN, and a calculation can end in one that is up to 0.1 eV per atom above the lowest.", "The ground state's two gaps alone don't show whether spin–orbit coupling has inverted the bands."], "caution": "Some of these results are doubtful; see the notes after them.", "values": {"band_gap_eV": 0.86, "gap_type": "indirect", "valence_top_at": "zone-boundary point k = (0.5, 0, −0.5)", "conduction_bottom_at": "zone-boundary point k = (0, 0.5, 0)", "least_direct_gap_eV": 1.04, "least_direct_gap_at": "zone-boundary point k = (0, 0.5, 0)", "band_gap_with_spin_orbit_eV": 0.74, "least_direct_gap_with_spin_orbit_eV": 0.91}, "structure": {"cell": {"a": 7.221, "b": 4.153, "c": 7.664, "beta": 107.93}, "sites": [["Tl", "1a", 0, 0, 0], ["Tl", "1e", 0.5, 0.5, 0], ["Pb", "1f", 0, 0.5, 0.5], ["Ce", "1g", 0.5, 0, 0.5], ["S", "2m", 0.2622, 0, 0.7103], ["S", "2n", 0.2823, 0.5, 0.2946]], "relaxed_in": "r²SCAN+rVV10", "starting_structure": "a calculated one from the Alexandria database"}, "ground_state": {"method": "r²SCAN+rVV10", "program": "dft", "energy_above_hull_meV_per_atom": 20, "band_gap_eV": 0.25, "band_gap_with_spin_orbit_eV": 0.11, "magnetic_order": "none"}, "notes_on_the_results": {"notes": ["In so narrow a gap the coupling may have inverted the bands, which this calculation doesn't check.", "The remaining notes are on the crystal's structure and ground state.", "Its Ce comes out tetravalent, with no moment, which is doubtful in a compound without N, O, F or Cl: in our tests Ce was trivalent in all 30 such compounds that had a gap and a measured structure, though most of their formulas ask for that. So the real crystal, if it exists, may have moments on Ce, and then a narrower gap or none, whatever the method's usual error."]}, "run_times": {"this_property": ["HSE06 single point with band energies, 2 runs (8 atoms): 2.0 min (45 k-points, bands at 9 k-points) and 2.6 min (72 k-points, bands at 6 k-points) on 16 vCPUs (Intel Xeon).", "HSE06 single point, 2 runs (8 atoms): 42 s (72 k-points) and 42 s (45 k-points) on 16 vCPUs.", "HSE06+SOC single point with band energies, 2 runs (8 atoms, 45 k-points): 6.0 min (bands at 3 k-points) and 12 min (bands at 7 k-points) on 16 vCPUs (Intel Xeon).", "Together these used 6.5 vCPU-hours."]}}